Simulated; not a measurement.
{"formula": "Be2SiO4", "space_group": "R-3", "property": "relaxed structure and ground state", "method": {"name": "RPBE", "program": "dft", "in_general": "The crystal is relaxed with density functional theory in a plane-wave PAW code, using RPBE, a GGA functional, with spin. DFT starts from a learned potential's guess (PET-MAD or PET-OMat) where that lies near the starting structure, and from the starting structure too where the guess goes far. A few collinear magnetic orders are tried wherever a moment survives, and the relaxation keeps the starting symmetry unless such an order lowers it. All this is at 0 K, for perfectly ordered crystals, without zero-point energy, spin–orbit coupling, a Hubbard U or long-range dispersion forces."}, "values": {"volume_Å3_per_atom": 9.26, "density_g_per_cm3": 2.82, "formation_energy_eV_per_atom": -2.595, "band_gap_eV": 5.85, "least_direct_gap_eV": 5.89, "magnetic_order": "none"}, "structure": {"cell": {"a": 12.676, "c": 8.385}, "sites": [["Be", "18f", 0.0153, 0.2097, 0.4156], ["Be", "18f", 0.0163, 0.211, 0.0844], ["Si", "18f", 0.0152, 0.2109, 0.75], ["O", "18f", -0.0003, 0.6667, 0.5835], ["O", "18f", 0.0858, 0.208, 0.5852], ["O", "18f", 0.0875, 0.2092, 0.2496], ["O", "18f", 0.0864, 0.209, 0.915]], "relaxed_in": "RPBE", "starting_structure": "a measured one from the Crystallography Open Database", "before_relaxation": {"space_group": "R-3", "cell": {"a": 12.472, "c": 8.251}, "sites": [["Be", "18f", 0.0159, 0.2102, 0.4156], ["Be", "18f", 0.0178, 0.2119, 0.0846], ["Si", "18f", 0.016, 0.2116, 0.7499], ["O", "18f", 0.0001, 0.6672, 0.5834], ["O", "18f", 0.0866, 0.2089, 0.5849], ["O", "18f", 0.0885, 0.2097, 0.2497], ["O", "18f", 0.0878, 0.2101, 0.915]]}}, "measured": ["Measured at an unlisted temperature: a = 12.472 Å and c = 8.251 Å (Downs and Gibbs, American Mineralogist 72, 769, 1987; COD 9001088). The relaxed volume is 5.0% larger. In the measured cell, the relaxed fractional coordinates put every atom within 0.02 Å of its measured place."], "notes_on_the_results": {"notes": ["Relaxed Be₂SiO₄: space group R-3, 42 atoms in the primitive cell, 9.26 Å³ per atom, 2.82 g/cm³", "Neighbours: Be1 and Be2 have 4 O at 1.66 to 1.69 Å [BeO₄ tetrahedron, angles 108 to 114°]. Si has 4 O (1 at 1.65 and 3 at 1.66 Å) [SiO₄ tetrahedron]. O1, O2, O3 and O4 have 1 Si at 1.65 to 1.66 Å and 2 Be at 1.66 to 1.69 Å. The shortest Be–Be distance is 2.78 Å, Be–Si 2.80 Å and Si–Si 3.80 Å.", "Formation energy: −2.595 eV per atom, from hcp Be (space group P6_3/mmc), Si (space group Fd-3m) and O₂ molecules.", "Magnetism: no moments survive from a start with parallel spins.", "Band gap (RPBE): 5.85 eV, indirect, from a point near k = (0, 0, 0.32) to Γ. At their nearest, the two edges' k-points lie 0.24 Å⁻¹ apart. The least direct gap is 5.89 eV, at Γ. Here k is in the reciprocal axes of the conventional cell."]}, "run_times": {"this_calculation": ["The learned potential PET-MAD, first guess at the structure, which DFT may not use (42 atoms): 22 s on 4 vCPUs (AMD EPYC).", "RPBE single point (42 atoms, 3×3×3 k-mesh, spin-polarised): 7 s on 4 vCPUs (AMD EPYC).", "RPBE single point (42 atoms, 5×5×5 k-mesh): 7 s on 16 vCPUs (AMD EPYC).", "RPBE relaxation (42 atoms, 3×3×3 k-mesh, 6 steps): 6 s on 16 vCPUs (AMD EPYC).", "RPBE single point with band energies (42 atoms, 3×3×3 k-mesh, bands at 51 k-points): 11 s on 16 vCPUs (Intel Xeon).", "RPBE single point with band energies (42 atoms, 3×3×3 k-mesh, bands at 10 k-points): 6 s on 4 vCPUs (AMD EPYC).", "Together these used 8.7 vCPU-minutes."]}}